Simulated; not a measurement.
{"formula": "Li2HgCl4", "space_group": "P-42m", "property": "spin–orbit splittings at the band edges", "method": {"name": "r²SCAN with spin–orbit coupling", "program": "dft", "known_error": "In our tests on 11 semiconductors with no atom heavier than tellurium, r²SCAN's split-off energies were typically 5% under the measured ones (in Carrier and Wei, arXiv:cond-mat/0403409), while its gaps are usually too narrow, and its spin splittings have had only one test against measurement (Sakano et al., arXiv:1205.3005)."}, "notes": ["The bands, and so the gap, were made self-consistent with spin–orbit coupling, with no atom moved.", "The remaining notes are on the crystal's structure and ground state.", "The gap of a halide in r²SCAN+rVV10 is typically 25 to 35% too narrow, by our tests."], "structure": {"cell": {"a": 5.455, "c": 5.597}, "sites": [["Li", "2e", 0.5, 0, 0], ["Hg", "1b", 0.5, 0.5, 0.5], ["Cl", "4n", 0.2351, 0.2351, 0.2381]], "relaxed_in": "r²SCAN+rVV10", "starting_structure": "a calculated one from the Alexandria database"}, "values": {"r²SCAN_gap_without_the_coupling_eV": 3.22, "r²SCAN_gap_with_the_coupling_eV": 3.2, "valence_top_at": "Γ", "conduction_bottom_at": "Γ", "valence_spin_splitting_meV": 0, "valence_spin_splitting_coefficient_α_eV_Å": "under 0.05", "conduction_spin_splitting_meV": 0, "conduction_spin_splitting_coefficient_α_eV_Å": "under 0.05"}, "ground_state": {"method": "r²SCAN+rVV10", "program": "dft", "energy_above_hull_meV_per_atom": 55, "magnetic_order": "none"}, "notes_on_the_results": {"notes": ["Without the coupling, the valence edge at Γ has three levels within 59 meV. With it, the second pair of levels there lies 18 meV lower than the first, and the third 78 meV lower. The closest fit to one threefold level has a split-off energy of 37 meV. That doesn't count as a value, since unrelated levels can fit so small an energy by chance.", "Without the coupling, the conduction edge isn't a threefold level that lies clear of the other bands, so it gets no split-off energy.", "Spins at the valence edge: the band's two branches lie within 1 meV of each other. Near Γ they have no splitting that is linear in k, or one with a coefficient under 0.05 eV Å. The fit gives about 0.048, which is too small to be resolved here.", "Spins at the conduction edge: the band's two branches lie within 1 meV of each other. Near Γ they have no splitting that is linear in k, or one with a coefficient under 0.05 eV Å.", "The remaining notes are on the crystal's structure and ground state.", "Another structure of this formula, one built by analogy with a form of Li₂ZnCl₄, in space group Fd-3m, lies 31 meV per atom below the crystal."]}, "run_times": {"this_property": ["r²SCAN single point, 2 runs (7 atoms): 7 s (54 k-points) and 12 s (250 k-points) on 4 vCPUs (Intel Xeon).", "r²SCAN single point with band energies, 2 runs (7 atoms, 54 k-points): 8 s (bands at 3 k-points) and 18 s (bands at 58 k-points) on 4 vCPUs (Intel Xeon).", "r²SCAN+SOC single point with band energies (7 atoms, 54 k-points, with a search for the band edges over many further k-points): 18 s on 16 vCPUs (Intel Xeon).", "Together these used 7.8 vCPU-minutes."]}}